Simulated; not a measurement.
{"formula": "Ba12Au5O2", "space_group": "C2/m", "property": "orbital make-up of the electronic states", "method": {"name": "r²SCAN, with Löwdin's projections of the states", "program": "our DFT code", "known_error": "In our tests on 61 crystals, our DFT code and VASP agreed within 0.05 eV on a centre and 1 point on a share nine times in ten, but another choice of orbitals often changes a share by 10 to 60% of itself, and typically moves a centre by 0.1 eV, or by 0.3 for an early metal's d and 0.7 for a metal's p."}, "notes": ["Our DFT code projects the states on free atoms' orbitals, made orthogonal by Löwdin's method, and our own script averages over energy, so counts and shares are approximate.", "A shell's centre is the mean energy of the middle 80% of its filled states, over all its element's atoms, and its marks are the means around their 10% and 90% points. Its count includes its share of the bonds, so a formally empty shell has one too.", "What a shell has below the lowest energy that is counted, as in the 2s bands of N, O and F, is left out, so its count can be short.", "Energies are from the Fermi level, and states are counted down to −12 eV, or −17 for Ba 5p. A shell may have gaps between its marks, so its centre is a mean and needn't be a level. Weight in a distant band can pull a mark far out, and the centre too.", "Densities of states are of both spins, and are converged to about 5%, except beside narrow peaks and in dips. Those at the Fermi level are averaged over about 0.1 eV, so beside a steep edge they take in its tail.", "The rest of the states lies in shells that aren't named, such as most elements' outer s, or in no orbital, as between the atoms. Most metals' empty p shells aren't projected on, so their neighbours' counts and shares take in part of that weight.", "The empty d shell of Ba is projected on for the shares, and not for the counts.", "The d shell of Ba is wide enough to take in part of the neighbours' states, so its weight at the Fermi level can be too high.", "These states are calculated without spin–orbit coupling, which would split Au 5d and Ba 5p."], "caution": "The crystal's structure or ground state is in some doubt; see the notes after the results.", "structure": {"cell": {"a": 17.03, "b": 9.016, "c": 10.604, "beta": 108.26}, "sites": [["Ba", "4i", 0.0042, 0, 0.689], ["Ba", "4i", 0.497, 0, 0.7499], ["Ba", "8j", 0.1484, 0.2723, 0.5712], ["Ba", "8j", 0.1555, 0.2503, 0.0801], ["Au", "2a", 0, 0, 0], ["Au", "4i", 0.2962, 0, 0.655], ["Au", "4i", 0.3078, 0, 0.148], ["O", "4h", 0, 0.1798, 0.5]], "relaxed_in": "r²SCAN", "starting_structure": "a calculated one from the Alexandria database"}, "values": {"filled_shells": {"Ba 5p": {"electrons_per_atom": 5.9, "centre_eV": -14.43, "lower_mark_eV": -14.8, "upper_mark_eV": -13.9}, "Au 5d": {"electrons_per_atom": 9.9, "centre_eV": -4.63, "lower_mark_eV": -4.8, "upper_mark_eV": -4.5}, "O 2p": {"electrons_per_atom": 5.3, "centre_eV": -3.79, "lower_mark_eV": -4.1, "upper_mark_eV": -3.6}}, "states_at_the_fermi_level_per_eV_per_atom": 0.73, "mean_states_per_eV_per_atom_in_ranges_from_the_fermi_level": {"−1.5 to 0 eV": 0.53, "−0.3 to 0 eV": 0.63, "0 to 0.3 eV": 0.82, "0 to 1.5 eV": 1.0}, "shares_at_the_fermi_level_percent": {"Ba 5d": 75, "Au 5d": 1, "O 2p": 1, "the rest": 23}, "states_at_the_fermi_level_per_eV_per_atom_of_its_element": {"Ba 5d": 0.88, "Au 5d": 0.036, "O 2p": 0.043}}, "ground_state": {"method": "r²SCAN", "program": "our DFT code", "energy_above_hull_meV_per_atom": 73, "magnetic_order": "none"}, "notes_on_the_results": {"notes": ["Within 1.5 eV of the Fermi level the density of states, per eV and atom and averaged over about 0.1 eV, is highest (1.26) at +0.70 eV. Unaveraged, it is under 0.002, as in a gap or a very light band, from about −3.38 to −1.48 eV.", "The remaining notes are on the crystal's structure and ground state.", "Started from a learned potential's guess instead, DFT relaxes the crystal into another form, with space group C2/m and 39.27 Å³ per atom, which is 4 meV per atom lower.", "Another structure of this formula, one from Alexandria in space group C2/m too but with its atoms arranged differently, lies 6 meV per atom below the crystal."]}, "run_times": {"this_property": ["Our DFT code, r²SCAN single point with density of states, 2 runs (19 atoms, 100 k-points, 567-point k-mesh for the density of states): 3.7 min each on 16 vCPUs (Intel Xeon).", "Of these, the runs added for the analysis of the shells (methods run: r²SCAN) used 60 vCPU-minutes.", "Of these, the runs added for the analysis of the Fermi level (methods run: r²SCAN) used 60 vCPU-minutes.", "A calculation may also rest on runs that weren't added for it."]}}